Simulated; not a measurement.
{"material": "amorphous SiO₂/largely crystalline HfO₂ with an oxide layer of 75% Sn and 25% Ti", "family": "dipole layers between amorphous silica and largely crystalline hafnia", "design": {"dopant": "Ti", "codopant": "Sn", "share": 75}, "added_cations_1e14_per_cm2": {"Sn": 5.44, "Ti": 1.81}, "method": "Learned potentials made this structure. NEP89 quenched the two films, and PET-MAD relaxed them, and then, with every mass set to 25 u, melted the middle of the stack at 5000 K, held it at 3200 K for 4.5 ps, cooled it to 1400 K in 9 ps and then to 100 K, and relaxed it. r²SCAN at 500 eV (PAW, Γ point, dipole correction) then relaxed it for up to 12 steps, towards 0.12 eV/Å. Atoms tagged 0 stayed where the potentials put them, and those tagged 2 moved as one body. The undoped stacks' and crystalline oxides' values were calculated beforehand in the DFT code, with the same PAW files. A threshold shift is the vacuum step of a blank, which is the same stack with a layer of HfO₂, less this stack's.", "check_against_measurements": "This method missed its check: for six elements, differences between mean shifts were 0.32 V off, where 0.25 was allowed and predicting no change gives 0.44. That supports a large change's direction, and not its size. The other quantities are unchecked. No measured shift was compared for Sn. Measured with Ti alone, in other stacks: about +0.25 V for 1 nm of its oxide (Maeng et al., Applied Physics Letters 96, 082905, 2010).", "limits": "There is no silicon channel, gate metal or fixed charge, and the layer was put at the interface by hand. The potentials have no explicit long-range electrostatics. PET-MAD's energies favour large dipoles more than r²SCAN's do, so it probably exaggerates differences between layers. The slab's free faces can set its gap. The melt's height is fixed by an assumed volume for each oxide, which the added thickness mostly repeats.", "note": "This is one small glass. Its step scatters from glass to glass by 0.6 to 1.2 V, depending on the layer, so only the mean of many is a prediction. A state's shares are as the DFT code divides it among the atoms, and another division would give other shares.", "zero_of_the_shifts": "The blank only adds HfO₂ to HfO₂, which should shift nothing, yet its vacuum step lies 0.26 ± 0.05 V from that of the stack with no layer, for an unknown cause. So the zero of these shifts is unsure by about that much, and those from the blank were mostly more negative than the measured ones. This layer's mean shift is negative from the blank and positive from the stack with no layer, so the calculation doesn't show which way it moves a threshold.", "threshold_shift_of_all_cells_V": {"mean": -0.177, "standard_error": 0.064, "cells": 120, "mean_from_the_stack_with_no_layer": 0.059}, "r2SCAN": {"vacuum_step_hafnia_less_silica_eV": -1.842, "slab_gap_eV": 2.922, "highest_filled_state_shares": {"O": 0.96, "Si": 0.01, "Hf": 0.01, "Sn": 0.02, "Ti": 0.0}, "lowest_empty_state_shares": {"O": 0.53, "Si": 0.01, "Hf": 0.06, "Sn": 0.34, "Ti": 0.05}, "threshold_shift_V": 0.317, "largest_force_left_eV_per_angstrom": 0.05, "dopants": {"Sn": {"effective_coordination_number": 4.82, "oxygen_bond_angstrom": 2.021, "share_of_its_oxygens_on_Si": 0.3, "share_of_its_oxygens_on_Hf": 0.57}, "Ti": {"effective_coordination_number": 4.23, "oxygen_bond_angstrom": 1.881, "share_of_its_oxygens_on_Si": 0.3, "share_of_its_oxygens_on_Hf": 0.7}}, "Si_O_Si_bridges": 43, "oxygens_on_one_Si": 10, "O_O_bonds": 0}, "structure_from_the_learned_potentials": {"cell_angstrom": [10.5, 10.5, 29.0], "elements": "O Si Si O O O Si O O O O Si O Si Si O Si Si O O O Si Si O O O O O O O O O Si O O O Si Si O O O Si O O O O Si O Si O Si O O O O Si O O Si Si O O Si Si O O Si O Si O O O Hf O O Hf O O Hf O O O Hf Hf Hf O O Hf O O Hf O O Hf O O O Hf O O O O O O Hf Hf O O O O O O O O O O O Hf Hf O O O O O O Hf Hf O O Hf O O Hf Hf Hf O O O O Hf O Hf Hf Hf O O O O Sn O O Ti O Sn O O O O Ti Sn O O O Sn Sn O O Sn", "tags": "110111100111101011111011101101111001010000000011000001100111110010010000122122112221122122111222111111122111211212221221112122122211222221111221111111111111111111111111", "positions_angstrom": [[1.694, 2.796, 9.611], [1.72, 8.062, 9.277], [0.545, 3.571, 8.705], [0.666, 2.571, 12.018], [0.034, 4.389, 10.043], [8.508, 4.674, 12.208], [5.604, 1.787, 11.64], [4.433, 6.752, 5.118], [5.133, 9.379, 5.614], [0.436, 7.847, 10.24], [4.844, 5.482, 9.333], [9.356, 7.728, 10.552], [0.928, 10.493, 12.413], [8.955, 9.348, 6.754], [7.98, 7.673, 13.4], [5.259, 4.156, 5.174], [3.974, 9.08, 11.002], [2.264, 10.287, 13.309], [4.368, 7.57, 11.42], [5.19, 1.688, 10.073], [5.969, 5.419, 11.862], [8.358, 6.497, 8.008], [5.181, 6.672, 12.495], [6.725, 2.89, 12.0], [2.184, 4.7, 11.765], [4.256, 7.725, 7.555], [8.782, 6.59, 9.56], [8.948, 7.475, 12.1], [6.817, 6.023, 7.932], [6.339, 0.389, 12.077], [6.251, 9.28, 16.045], [8.63, 9.116, 10.205], [5.817, 0.39, 9.32], [9.848, 2.943, 7.73], [9.446, 10.3, 7.968], [3.689, 7.865, 16.908], [4.066, 5.213, 5.552], [1.226, 3.672, 10.98], [5.896, 3.523, 7.584], [5.955, 1.586, 5.659], [10.474, 4.151, 5.441], [6.244, 3.152, 6.038], [1.408, 8.662, 7.791], [2.59, 8.597, 5.551], [10.284, 9.016, 5.829], [8.441, 7.936, 7.328], [7.118, 4.359, 11.463], [9.878, 0.893, 10.41], [6.064, 0.06, 6.272], [7.864, 3.404, 5.852], [1.165, 8.214, 6.258], [2.559, 4.74, 5.104], [1.379, 4.453, 7.607], [7.411, 0.663, 9.356], [4.282, 2.248, 12.444], [1.242, 4.994, 6.056], [0.971, 6.608, 6.087], [2.486, 6.637, 9.111], [10.392, 1.16, 11.942], [8.878, 0.029, 9.475], [5.215, 9.609, 10.108], [7.117, 4.236, 9.838], [9.262, 3.897, 6.516], [3.867, 6.323, 8.345], [2.681, 9.095, 10.036], [5.434, 0.229, 7.772], [4.122, 8.143, 5.957], [3.528, 9.937, 12.328], [6.134, 4.733, 8.645], [9.126, 5.378, 7.158], [7.634, 10.082, 6.115], [3.843, 5.244, 7.151], [5.871, 0.776, 16.428], [5.563, 7.681, 22.079], [5.562, 10.404, 21.886], [2.088, 2.078, 16.528], [9.063, 7.681, 22.078], [7.315, 5.195, 23.84], [2.209, 4.005, 19.308], [6.855, 3.893, 19.735], [9.065, 10.404, 21.886], [0.312, 2.754, 23.89], [9.063, 3.902, 23.467], [5.66, 2.286, 19.315], [8.926, 0.394, 19.636], [3.812, 5.195, 23.841], [9.061, 2.43, 22.078], [5.546, 5.559, 19.674], [3.812, 8.003, 23.893], [7.312, 2.753, 23.896], [2.11, 7.528, 19.785], [0.157, 7.129, 20.254], [0.36, 0.65, 20.171], [9.064, 9.151, 23.469], [0.313, 8.003, 23.892], [0.314, 10.446, 23.843], [4.001, 1.188, 20.226], [8.994, 4.158, 19.835], [8.007, 0.673, 15.667], [2.563, 3.97, 17.232], [7.403, 6.374, 20.296], [7.791, 9.151, 19.849], [3.227, 3.742, 14.701], [0.312, 5.196, 23.841], [2.063, 3.901, 23.467], [1.817, 8.76, 16.346], [4.306, 3.87, 19.483], [5.877, 1.431, 14.465], [7.313, 10.444, 23.843], [2.051, 6.466, 15.401], [5.225, 5.751, 17.438], [9.064, 5.155, 21.883], [4.158, 1.76, 16.208], [2.064, 10.404, 21.886], [5.563, 5.155, 21.884], [5.563, 2.43, 22.08], [5.658, 7.738, 19.095], [5.563, 3.902, 23.467], [7.312, 6.566, 22.367], [7.925, 7.797, 17.381], [5.447, 0.184, 18.368], [7.122, 1.197, 20.284], [2.063, 2.429, 22.078], [1.364, 8.855, 18.541], [3.813, 2.754, 23.893], [3.812, 1.315, 22.369], [5.529, 9.556, 19.964], [7.313, 8.003, 23.894], [2.062, 5.155, 21.884], [2.063, 9.151, 23.468], [6.701, 2.26, 17.49], [9.064, 2.388, 18.741], [0.312, 6.565, 22.366], [5.564, 9.151, 23.469], [0.311, 1.315, 22.368], [2.062, 7.681, 22.076], [3.813, 10.445, 23.844], [3.504, 9.121, 19.961], [0.177, 2.144, 16.235], [2.196, 0.199, 19.347], [9.124, 5.537, 18.529], [7.312, 1.315, 22.369], [3.812, 6.566, 22.366], [8.788, 7.38, 19.281], [8.382, 6.562, 14.498], [4.119, 6.173, 13.602], [2.09, 9.164, 14.444], [9.006, 10.327, 17.75], [5.759, 7.739, 17.134], [0.436, 3.902, 20.092], [9.179, 1.295, 12.988], [8.641, 9.224, 16.3], [10.3, 8.673, 16.115], [7.53, 0.525, 13.635], [8.217, 3.654, 15.412], [0.502, 4.618, 14.097], [3.818, 6.414, 20.338], [6.381, 7.623, 13.101], [4.072, 2.204, 14.237], [8.781, 2.293, 16.732], [2.066, 2.101, 18.607], [2.553, 1.139, 14.226], [8.229, 9.144, 14.117], [2.322, 5.255, 13.698], [3.239, 5.795, 16.807], [2.25, 0.095, 17.104], [2.097, 5.976, 18.513], [9.106, 4.764, 14.082]]}, "structure_after_r2SCAN": {"cell_angstrom": [10.5, 10.5, 29.0], "elements": "O Si Si O O O Si O O O O Si O Si Si O Si Si O O O Si Si O O O O O O O O O Si O O O Si Si O O O Si O O O O Si O Si O Si O O O O Si O O Si Si O O Si Si O O Si O Si O O O Hf O O Hf O O Hf O O O Hf Hf Hf O O Hf O O Hf O O Hf O O O Hf O O O O O O Hf Hf O O O O O O O O O O O Hf Hf O O O O O O Hf Hf O O Hf O O Hf Hf Hf O O O O Hf O Hf Hf Hf O O O O Sn O O Ti O Sn O O O O Ti Sn O O O Sn Sn O O Sn", "tags": "110111100111101011111011101101111001010000000011000001100111110010010000122122112221122122111222111111122111211212221221112122122211222221111221111111111111111111111111", "positions_angstrom": [[1.677, 2.725, 9.566], [1.734, 8.065, 9.264], [0.545, 3.571, 8.705], [0.69, 2.472, 12.001], [0.064, 4.353, 10.075], [8.395, 4.64, 12.231], [5.588, 1.672, 11.678], [4.433, 6.752, 5.118], [5.133, 9.379, 5.614], [0.458, 7.842, 10.233], [4.847, 5.483, 9.329], [9.386, 7.683, 10.526], [0.943, 10.416, 12.45], [8.955, 9.348, 6.754], [7.993, 7.493, 13.303], [5.259, 4.156, 5.174], [3.989, 9.04, 10.971], [2.295, 10.202, 13.322], [4.392, 7.514, 11.305], [5.16, 1.618, 10.115], [5.785, 5.213, 11.902], [8.358, 6.497, 8.008], [5.127, 6.594, 12.414], [6.722, 2.768, 11.996], [2.285, 4.542, 11.709], [4.256, 7.725, 7.555], [8.814, 6.548, 9.543], [9.029, 7.352, 12.063], [6.817, 6.023, 7.932], [6.328, 0.264, 12.083], [6.23, 8.874, 15.922], [8.629, 9.063, 10.203], [5.815, 0.36, 9.318], [9.848, 2.943, 7.73], [9.446, 10.3, 7.968], [3.743, 7.327, 16.696], [4.066, 5.213, 5.552], [1.248, 3.561, 10.954], [5.896, 3.523, 7.584], [5.955, 1.586, 5.659], [10.474, 4.151, 5.441], [6.244, 3.152, 6.038], [1.408, 8.662, 7.791], [2.59, 8.597, 5.551], [10.284, 9.016, 5.829], [8.441, 7.936, 7.328], [7.027, 4.264, 11.479], [9.888, 0.814, 10.426], [6.064, 0.06, 6.272], [7.864, 3.404, 5.852], [1.165, 8.214, 6.258], [2.559, 4.74, 5.104], [1.379, 4.453, 7.607], [7.41, 0.635, 9.383], [4.288, 2.124, 12.531], [1.242, 4.994, 6.056], [0.971, 6.608, 6.087], [2.487, 6.634, 9.113], [10.406, 1.07, 11.952], [8.874, -0.015, 9.478], [5.233, 9.561, 10.083], [7.081, 4.213, 9.857], [9.262, 3.897, 6.516], [3.867, 6.323, 8.345], [2.685, 9.107, 10.027], [5.434, 0.229, 7.772], [4.122, 8.143, 5.957], [3.555, 9.861, 12.331], [6.134, 4.733, 8.645], [9.126, 5.378, 7.158], [7.634, 10.082, 6.115], [3.843, 5.244, 7.151], [5.818, 0.366, 16.332], [5.567, 7.146, 21.925], [5.566, 9.869, 21.731], [2.011, 1.496, 16.478], [9.067, 7.145, 21.923], [7.319, 4.659, 23.686], [2.18, 3.526, 19.128], [6.843, 3.392, 19.633], [9.069, 9.868, 21.732], [0.316, 2.218, 23.736], [9.067, 3.366, 23.313], [5.643, 1.802, 19.219], [8.928, -0.107, 19.492], [3.816, 4.66, 23.686], [9.065, 1.894, 21.923], [5.541, 5.066, 19.486], [3.816, 7.468, 23.738], [7.316, 2.218, 23.741], [2.129, 7.012, 19.612], [0.167, 6.596, 20.083], [0.361, 0.118, 20.025], [9.068, 8.615, 23.315], [0.318, 7.467, 23.738], [0.318, 9.91, 23.688], [4.007, 0.675, 20.096], [8.973, 3.693, 19.7], [7.956, 0.332, 15.626], [2.329, 3.469, 17.042], [7.425, 5.858, 20.129], [7.791, 8.632, 19.704], [3.533, 3.893, 14.732], [0.316, 4.66, 23.686], [2.068, 3.365, 23.313], [1.84, 8.239, 16.2], [4.29, 3.381, 19.281], [5.902, 1.297, 14.466], [7.317, 9.908, 23.688], [1.95, 6.173, 15.374], [5.238, 5.235, 17.268], [9.069, 4.619, 21.729], [4.144, 1.502, 16.19], [2.068, 9.868, 21.731], [5.568, 4.62, 21.73], [5.568, 1.894, 21.926], [5.674, 7.242, 18.902], [5.568, 3.366, 23.313], [7.316, 6.03, 22.212], [7.918, 7.324, 17.201], [5.447, -0.27, 18.237], [7.114, 0.66, 20.138], [2.068, 1.894, 21.923], [1.373, 8.318, 18.353], [3.817, 2.218, 23.739], [3.817, 0.779, 22.214], [5.563, 9.049, 19.801], [7.318, 7.467, 23.74], [2.066, 4.619, 21.73], [2.067, 8.615, 23.314], [6.681, 1.835, 17.391], [9.039, 1.904, 18.632], [0.316, 6.03, 22.212], [5.568, 8.616, 23.315], [0.316, 0.779, 22.213], [2.067, 7.146, 21.922], [3.817, 9.909, 23.689], [3.528, 8.605, 19.8], [0.098, 1.595, 16.147], [2.221, -0.318, 19.226], [9.096, 5.027, 18.34], [7.316, 0.78, 22.214], [3.816, 6.03, 22.212], [8.792, 6.877, 19.092], [8.362, 6.412, 14.454], [3.995, 6.29, 13.526], [2.13, 9.034, 14.417], [9.023, 9.775, 17.64], [5.763, 7.25, 16.933], [0.418, 3.435, 19.934], [9.178, 1.209, 12.991], [8.651, 8.775, 16.151], [10.31, 8.232, 15.938], [7.557, 0.35, 13.598], [8.284, 3.406, 15.363], [0.497, 4.488, 13.886], [3.841, 5.905, 20.19], [6.411, 7.455, 12.962], [4.163, 2.154, 14.331], [8.728, 1.957, 16.635], [2.062, 1.592, 18.54], [2.574, 1.067, 14.257], [8.242, 8.96, 14.009], [2.33, 5.168, 13.593], [3.259, 5.206, 16.563], [2.364, -0.415, 17.052], [2.19, 5.491, 18.324], [9.102, 4.605, 14.063]]}, "run_times": ["melt and quench of 2 cells with the learned potential PET-MAD, 64 runs (168 atoms): 2,033 to 5,583 s each on 4 vCPUs (AMD EPYC, Intel Xeon).", "r²SCAN relaxation, 127 runs (168 atoms): 109 to 1,089 s each on 16 vCPUs (AMD EPYC, Intel Xeon).", "HSE06 single point, 3 runs (168 atoms): 490 to 1,494 s each on 16 vCPUs (AMD EPYC, Intel Xeon)."]}